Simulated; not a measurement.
{"film": "Ir", "face": "Ir(100)", "precursor": "IrF6", "co_reactants": ["CH3OH"], "about": "A calculated cycle of thermal atomic layer deposition (ALD), in growth on one face of the film itself, so it says nothing of nucleation on another material. Its values are calculated, and use a measurement only where they say so. The precursor and the process may never have been tried, and volatility wasn't calculated. * marks an adsorbed species, (g) a gas and (s) a solid. Formulas show which atoms are joined, and no multiple bonds.", "caveat": "In rev-vdW-DF2's tests of this slab with Cl, CO and an adatom, a finer k-mesh than the energies' moved an energy of adsorption by up to 0.009 eV (0.5%), a wider cell (where the site was the same) by 0.02 eV (0.9%), and more held layers by 0.06 eV (3.3%), where the percentages are of those energies' mean size. This face is as it was cut. A real clean Ir(100) takes on a denser, nearly hexagonal top layer, which many adsorbates undo, and which wasn't calculated.", "series": ["Thermal ALD on Ir(100) with CH3OH, in which the metal's precursor changes", "Thermal ALD on Ir(100) from IrF6, in which the co-reactant changes", "Thermal ALD from IrF6 and CH3OH, in which the film or its face changes"], "conditions": "IrF6 at 10 Pa for 2 s, then CH3OH at 100 Pa for 10 s, each followed by 5 s in vacuum.", "method": {"slab": "The slab was cut from the crystal at rev-vdW-DF2's lattice (a = 3.859 Å), and is 7.7 Å thick, with its lowest 60% of atoms held. In rev-vdW-DF2 its surface energy is 22% above that of the lowest face that was tried, (111).", "dft": "Plane-wave PAW DFT in our DFT code. Each adsorbed fragment and each step was calculated alone on a slab about 11 to 14 Å wide. Learned potentials proposed poses and paths, and rev-vdW-DF2 gave the structures and the adsorbates' harmonic vibrations. r²SCAN+rVV10, optB88-vdW and RPBE are single points on those. optB88-vdW is close kin to rev-vdW-DF2, so their agreement shows little. RPBE has no dispersion, and can leave a molecule unbound on those structures, which acts as a false barrier to its landing, so its kinetics means little for bulky precursors.", "network": "The steps were listed by rule: the loss of each ligand, the scissions of small fragments, chosen transfers of H and of ligands, and the ways to volatile products. A step outside that list may be faster. A metal complex or silane that any of our cycles doses is taken only in the pose in which it lands, even where a step makes it on the face. Some have a form that is lower by 0.2 to about 2 eV, so such a step can be far too slow. No step here joins C* to C2*, which can matter. ", "rates": "Harmonic transition-state theory, on the adsorbates' own modes less a saddle's lowest, with those under 50 cm⁻¹ raised to that, and ideal gases with their full entropy. There's no tunnelling, and equivalent paths count once. Diffusion and a molecule's landing in its adsorbed state are assumed to have no barrier. An atom joins or leaves a solid, with no barrier, as a bare adatom. On a flat face a lone one usually lies well above the solid, so the last ligand may leave more easily at a real step or island. A metal atom can also do so with one of the face's O, as at a kink, and in a further run with one halogen. Either can give etching, which may or may not be real. Where DFT's layers of a compound film's own elements, or of Al or Zn, gather into islands, atoms also pass straight between those and the solids, which can speed etching as well as growth, though a step's values are a lone adatom's. Other atoms first have to leave theirs.", "simulation": "Our own mean-field rate equations, with 15 sites a nm² and nothing fitted to measurements, ran from the clean face for up to 100 cycles. Residues can go on building up for thousands, so even a growth that isn't marked as still changing may later fall, or stop. By-products never return, one with a metal, Si or B but no C or H leaves no faster than its vapour pressure in that functional allows (where it isn't also a reactant, and the calculated solids and 100 Pa of O2 can make it up; RPBE's is often many powers of ten above the others', and can give false etching), and the face keeps its structure. In a cycle, residues stay on top and block the face, and a solid that their chemical potentials favour is only noted. The precursor was also run by itself, on the steps that all its cycles on this face share, and once more with its metal's carbides, nitrides, oxides and phosphides free to grow and one atomic layer of the film within reach. Any carbon of its own can also become graphite, with no barrier, in a third such run, and in no other. In those three its own O, and its N except on a nitride, are crowded as its other fragments are. No other solid has a surface of its own, so the model can miss the growth of an oxide that ends a real window. The cycles ended sooner only where they repeated exactly, or were very slow to integrate. Any others are marked as still changing if their deposit varied by over 5% plus 0.005 atoms a nm² in the last 30, unless they swing. A swing's mean can depend on the time steps. Bare foreign adatoms that are under 1e-20 a site name no solid, unless the face also holds islands of them, or bare carbon chains.", "crowding": "A fragment's binding weakens as in DFT's layers of it, or of one with the same two or more atoms other than H, and steeply beyond the densest, which a small cell can make too sharp for a large ligand. Any other, and NH3, is raised by the layer's spreading pressure times its van der Waals footprint, and if it's volatile by at most its binding. Any attraction in DFT's layers is left out, unless single atoms gather into islands. A gas with a calculated vapour pressure counts as volatile above 1e-4 Pa, a sharp switch that can itself start or stop the growth. Only this cycle's own layers lend their curves, so another cycle on this face may crowd the same fragment differently. A molecule that may lie on top of the layer takes almost no room, so one that evaporates slowly can pile up past a layer. A metal complex's saddle is raised as its reactants are, and any other by the mean of its two sides. There are no hydrogen bonds between unlike species, so NH3 and H2O are hindered too much. In 5678 of our rev-vdW-DF2 calculations of a fragment or a saddle in a layer of another, made after this rule was chosen, the mean rise was 0.52 eV, and 0.80 eV by this rule, whose mean error was 0.50 eV (77% of the rises' mean size). 40% of those layers were of O, CO, Cl or F, and 75% on pure metals. A full layer can jam, since a step's products need their whole size in it, which can give a false lack of growth. Growth can be very sensitive to those sizes: making one residue 7% smaller cut one cycle's a hundredfold, and giving fragments that differ only in H their own sizes, in place of one, moved some onsets by over 200 K, in several functionals alike. The model also assumes that H crowds only H, that bare metal atoms crowd only each other, that a co-reactant's own O, N, halogen, Si, B, Al or Zn species crowd only each other (but for O beside a halide or oxide precursor), and that all the rest crowd each other. In DFT's layers those groups do crowd each other. The assumption stands in for a real layer's defects and for reactions on top of it, so the groups' amounts can add up to more than a real face holds. One further run has a single group."}, "checks_against_measurements": ["This model missed our pass mark against published processes (70% of each outcome right, and temperatures within 50 K, better than guessing their median and 75% in order). So did an earlier version, whose cases guided its changes. It ran at its own doses, on flat faces, and is fitted to no case, but wasn't built blind to any. Growth counted, self-limited or not, at any temperature that the paper tried, unless one foreign solid stayed favoured. The figures are rev-vdW-DF2's. Its new cases are too few for a pass. Of 6 processes that grew the metal, it grew it in 3, but all of those are just old cases with one more dose. In 6 that grew an oxide or a nitride, it grew no metal, but nothing else either. For 7 precursors, its temperatures of decomposition were a mean 219 K from the published ones (42% of the absolute temperature; +162 K with its sign), or 120 K (23%; +40 K) if their carbon can become graphite, against 85 K for guessing their median. Many of the published ones are only upper bounds, and one is disputed. On the old cases, which are no test of the changes, it grew the metal in 19 of the 24 that did (RPBE in 4, and rev-vdW-DF2 in 2 if every adsorbate crowds every other), and wrongly in 3 of the 11 that didn't. It was off by 78 K (16%; +58 K) in 18 lowest reported temperatures of growth, against 47 K for guessing, and by 267 K (50%; +255 K) in 8 of decomposition, or 126 K (24%; +37 K) with graphite, against 86 K. Temperatures outside 50 to 650 °C count as those ends, and without graphite 9 of the 15 precursors didn't decompose below 650 °C. Most of the processes that grew the metal burn the ligands of Ru, Rh or Ir, and none confirms the model's growth from a chloride, or of a silicide or an aluminide.", "The model also missed our pass mark on published processes for Co, Cu, Ni, Pt, W and four nitrides, with no silicide or aluminide among them. They were listed beforehand, but the model was then changed after runs on closely related cycles, and a few weren't calculated. In rev-vdW-DF2 it grew the metal in 13 of 15 that did (7 if every adsorbate crowds every other, and 4 in RPBE), though two of those were only a Cu precursor's own decomposition. The count stayed at 13 until more of nitrogen's steps were added, which made it 14, but that came after these results had been seen, so the gain is no test. It grew the metal in just 2 of 12 more that had been set aside as poorer tests. It grew a conducting nitride in 2 of 10 that did, and only from 450 °C. Of 28 that gave an oxide, another nitride or nothing, it wrongly grew the conductor in 11 (4 with that crowding), and nothing in 14. With O₂ or O₃ as the only co-reactant, all 12 processes of Co, Cu, Ni and W really gave oxides, but it gave the metal in 7. It was off by a mean 122 K (23% of the absolute temperature; +89 K with its sign) in 11 lowest reported temperatures of growth, most of all on the nitrides, against 79 K for guessing their median. In 11 temperatures of decomposition, many only bounds and none on Cu or Ni, it was off by 264 K (51%; +264 K), or 135 K (26%; +84 K) with graphite, against 66 K. Those figures count as 650 °C the 2 that didn't grow below that, and the 7 that didn't decompose (1 with graphite).", "Against the tabulated enthalpies of 26 whole reactions of 12 precursors (halides, carbonyls and RuO₄), for each molecule of precursor, the mean absolute error was 1.57 eV (47% of the mean size) in rev-vdW-DF2, 1.59 (47%) in r²SCAN+rVV10, 1.94 (57%) in optB88-vdW and 1.76 (52%) in RPBE. Every one was too far uphill in every method, so the methods' spread doesn't show this error. VASP repeated three of them in all but RPBE, and was a further 0.05 to 0.36 eV uphill (2% to 13% of the error). In rev-vdW-DF2, 93 differences between them of over 0.3 eV (5.1 on average) were 15% off, and 95% had the right sign. So rev-vdW-DF2 missed our pass mark (0.5 eV and 15%). For 3 that burn two precursors' ligands, the mean absolute error was 5.53 eV (8.9% of the mean size) in rev-vdW-DF2, 4.46 (7.1%) in r²SCAN+rVV10, 5.67 (9.1%) in optB88-vdW and 4.88 (7.8%) in RPBE. So rev-vdW-DF2 missed our pass mark (the same).", "Against 15 barriers of small molecules on Ru, Rh, Ir and NiAl, derived from measurements (three are those of functionals that match molecular beams, one of them RPBE), the mean absolute error was 0.41 eV (46% of the mean size) in rev-vdW-DF2, 0.50 (55%) in r²SCAN+rVV10, 0.35 (39%) in optB88-vdW and 0.16 (18%) in RPBE. On average rev-vdW-DF2 put the 7 from the gas 0.56 eV (77%) too low, the 5 splittings on the surface 0.29 eV (31%) too low and the 3 recombinations 0.28 eV (22%) too high. In rev-vdW-DF2, 29 differences between them of over 0.2 eV (0.87 on average) were 58% off, and 86% had the right sign. So rev-vdW-DF2 missed our pass mark (0.2 eV and 25%, with differences under 50% off and 85% right in sign). RPBE met it. Trends between faces are barely tested. No measured case had a halogen, a precursor or a large ligand, or was on Mo or a silicide.", "Against 9 binding energies of H, O and small molecules on Ru, Rh and Ir, derived from measurements, the mean absolute error was 0.33 eV (29% of the mean size) in rev-vdW-DF2, 0.49 (43%) in r²SCAN+rVV10, 0.33 (29%) in optB88-vdW and 0.29 (25%) in RPBE. In rev-vdW-DF2, all of them were too strong. RPBE's error is mostly that of NH₃ and two alkanes, which it binds too weakly or not at all. In rev-vdW-DF2, 7 differences between them of over 0.2 eV (0.61 on average) were 25% off, and 100% had the right sign. So rev-vdW-DF2 missed our pass mark (0.2 eV and 25%, with differences under 50% off and 85% right in sign). Trends between faces are barely tested. No measured case had a halogen, a precursor or a large ligand, or was on Mo or a compound."], "this_network": {"fragments": 43, "steps": {"with a saddle": 63, "with no saddle on their lowest proposed path": 1, "with an estimated top": 1, "dropped, since a fragment of theirs falls apart by itself": 2, "left out for want of a value": 2}, "layers": 11, "left_out": ["IrF6* + H* → IrF5* + HF*", "C2H5* → CH3* + CH2*"]}, "how_steps_are_given": "Each functional's list is the reaction energy and the barrier (electronic, in eV), and log10 of the rate constant per second at 200, 300 and 400 °C. All are for the bare face, and count from reactants that lie apart, so crowding changes them. A rate is the constant times each reactant's coverage, and a landing's is for one site at its dose's pressure. The bonds and the prefactor are rev-vdW-DF2's, and the prefactor goes with the electronic barrier at 300 °C. The lists of fastest steps rank only scissions, chosen transfers and desorption, and not additions or most other reverse steps, which may be faster.", "cycle": {"simulation": "rev-vdW-DF2's at 400 °C", "outcome": "no growth of Ir, with solid C favoured", "route": "A closed route for one unit of film, which doesn't run at any useful rate. It's pieced together from the commonest steps in any of that simulation's cycles, with a preference for taking up a co-reactant and for ordinary by-products.", "net": {"reaction": "IrF6(g) + 3/2 CH3OH(g) → Ir(s) + 3/2 CO(g) + 6 HF(g)", "electronic energy, and free energy at 200, 300 and 400 °C with each gas at 1 bar, in eV": {"rev-vdW-DF2": [-3.62, -7.26, -7.96, -8.66], "r²SCAN+rVV10": [-3.21, -6.86, -7.55, -8.25], "optB88-vdW": [-3.37, -7.01, -7.71, -8.41], "RPBE": [-3.82, -7.46, -8.16, -8.85]}, "agreement": "The functionals agree on the sign at 300 °C, where they differ by up to 0.61 eV, or 8% of its mean size.", "by_other_methods": {"about": "Enthalpy at 298 K, partly from measurement. The gases and the solid's free atoms are in each method, in Gaussians, with rev-vdW-DF2's vibrations. The atoms condense by their elements' measured enthalpies of sublimation (CRC Handbook, 2000), and a compound forms from its elements in rev-vdW-DF2. It has no spin–orbit coupling, whose lowering of a heavy atom would put deposition further downhill. No rate or simulation uses it. Against the tabulated enthalpies of 12 reductions of gaseous halides and oxides by H₂, the mean absolute error was 0.46 eV (20% of the mean size) in ωB97M-V, 0.55 (23%) in ωB97M(2) and 0.35 (15%) in CCSD(T). So ωB97M-V missed our pass mark (0.5 eV and 15%). On the 26 reactions by which the slabs' methods were checked, the mean absolute error was 0.72 eV (21% of the mean size) in ωB97M-V, 0.85 (25%) in ωB97M(2) and 0.32 (9.4%) in CCSD(T). On the 3 that burn ligands, the mean absolute error was 1.68 eV (2.7% of the mean size) in ωB97M-V, 1.68 (2.7%) in ωB97M(2) and 0.32 (2.1%) in CCSD(T) (on the 1 that gave a value). No scored case had Rh or Ir.", "enthalpy_at_25_°C_eV": {"CCSD(T)": -6.48, "ωB97M-V": -5.93, "ωB97M(2)": -5.59}}}, "doses": [{"dose": "IrF6", "sum": "IrF6(g) → Ir(s) + 6 F*", "steps": [{"step": "IrF6(g) → IrF6*", "rev-vdW-DF2": [-2.39, 0.0, 3.7, 3.6, 3.6], "r²SCAN+rVV10": [-2.87, 0.0, 3.7, 3.6, 3.6], "optB88-vdW": [-2.58, 0.0, 3.7, 3.6, 3.6], "RPBE": [-1.04, 0.0, 3.7, 3.6, 3.6]}, {"step": "IrF6* → IrF5* + F*", "rev-vdW-DF2": [-1.43, 0.07, 12.2, 12.3, 12.4], "r²SCAN+rVV10": [-1.65, 0.1, 11.9, 12.0, 12.2], "optB88-vdW": [-1.35, 0.07, 12.2, 12.3, 12.4], "RPBE": [-1.24, 0.04, 12.5, 12.5, 12.6], "bonds_at_the_saddle": "Ir–F 2.50 Å", "log10_prefactor": 12.9}, {"step": "IrF5* → IrF4* + F*", "rev-vdW-DF2": [-0.4, 0.45, 8.5, 9.3, 9.9], "r²SCAN+rVV10": [-0.47, 0.59, 7.0, 8.1, 8.9], "optB88-vdW": [-0.51, 0.36, 9.5, 10.1, 10.6], "RPBE": [-0.29, 0.39, 9.1, 9.8, 10.3], "bonds_at_the_saddle": "Ir–F 2.64 Å", "log10_prefactor": 13.3}, {"step": "IrF4* → IrF3* + F*", "rev-vdW-DF2": [-0.75, 0.26, 10.3, 10.8, 11.2], "r²SCAN+rVV10": [-0.73, 0.4, 8.9, 9.7, 10.2], "optB88-vdW": [-0.62, 0.35, 9.4, 10.1, 10.5], "RPBE": [-0.85, 0.17, 11.4, 11.7, 11.9], "bonds_at_the_saddle": "Ir–F 2.15 Å", "log10_prefactor": 13.1}, {"step": "IrF3* → IrF2* + F*", "note": "In DFT further bonds parted beyond its top.", "rev-vdW-DF2": [-0.53, 9.7, 10.4, 10.8], "r²SCAN+rVV10": [-0.45, 0.48, 8.6, 9.5, 10.1], "optB88-vdW": [-0.54, 9.7, 10.4, 10.9], "RPBE": [-0.62, 0.35, 10.0, 10.6, 11.0], "bonds_at_the_saddle": "Ir–F 2.45 Å", "log10_prefactor": 13.7}, {"step": "IrF2* → IrF* + F*", "rev-vdW-DF2": [-0.67, 0.12, 11.1, 11.3, 11.5], "r²SCAN+rVV10": [-0.83, 0.1, 11.4, 11.5, 11.7], "optB88-vdW": [-0.67, 0.12, 11.1, 11.3, 11.5], "RPBE": [-0.55, 0.15, 10.8, 11.1, 11.3], "bonds_at_the_saddle": "Ir–F 2.03 Å", "log10_prefactor": 12.4}, {"step": "IrF* → Ir* + F*", "rev-vdW-DF2": [1.03, 1.42, -2.4, 0.2, 2.1], "r²SCAN+rVV10": [0.99, 1.44, -2.6, 0.1, 2.0], "optB88-vdW": [0.97, 1.36, -1.8, 0.7, 2.5], "RPBE": [1.21, 1.56, -3.8, -1.0, 1.1], "bonds_at_the_saddle": "Ir–F 2.73 Å", "log10_prefactor": 12.7}, {"step": "Ir* → Ir(s)", "reaction_energy_eV": {"rev-vdW-DF2": -0.85, "r²SCAN+rVV10": -0.91, "optB88-vdW": -0.74, "RPBE": -0.7}}]}, {"dose": "CH3OH", "sum": "3/2 CH3OH(g) + 6 F* → 3/2 CO(g) + 6 HF(g)", "steps": [{"step": "CH3OH(g) → CH3OH*", "times": "3/2", "rev-vdW-DF2": [-0.76, 0.0, 5.2, 5.1, 5.1], "r²SCAN+rVV10": [-0.93, 0.0, 5.2, 5.1, 5.1], "optB88-vdW": [-0.78, 0.0, 5.2, 5.1, 5.1], "RPBE": [-0.13, 0.0, 2.6, 2.6, 2.7]}, {"step": "CH3OH* → CH3O* + H*", "times": "3/2", "rev-vdW-DF2": [-0.47, 0.49, 9.1, 9.7, 10.1], "r²SCAN+rVV10": [-0.6, 0.49, 9.1, 9.7, 10.1], "optB88-vdW": [-0.45, 0.54, 8.5, 9.2, 9.7], "RPBE": [-0.26, 0.68, 7.1, 8.1, 8.7], "bonds_at_the_saddle": "O–H 1.28 Å", "log10_prefactor": 14.0}, {"step": "CH3O* → HCHO* + H*", "times": "3/2", "rev-vdW-DF2": [0.59, 8.1, 8.9, 9.5], "r²SCAN+rVV10": [-0.54, 0.61, 7.9, 8.8, 9.4], "optB88-vdW": [-0.21, 0.69, 7.1, 8.1, 8.8], "RPBE": [-0.15, 0.61, 7.9, 8.8, 9.4], "bonds_at_the_saddle": "C–H 1.44 Å", "log10_prefactor": 14.1}, {"step": "HCHO* → HCO* + H*", "times": "3/2", "rev-vdW-DF2": [-0.76, 0.0, 13.0, 13.1, 13.1], "r²SCAN+rVV10": [-0.81, 0.0, 13.0, 13.1, 13.1], "optB88-vdW": [-0.75, 0.01, 13.0, 13.1, 13.1], "RPBE": [-0.74, 0.0, 13.0, 13.1, 13.1], "bonds_at_the_saddle": "C–H 1.35 Å", "log10_prefactor": 13.1}, {"step": "HCO* → CO* + H*", "times": "3/2", "rev-vdW-DF2": [-0.87, 0.71, 7.1, 8.4, 9.3], "r²SCAN+rVV10": [-0.95, 0.84, 5.7, 7.2, 8.3], "optB88-vdW": [-0.91, 0.65, 7.7, 8.9, 9.7], "RPBE": [-1.19, 0.41, 10.3, 11.0, 11.5], "bonds_at_the_saddle": "C–H 1.17 Å", "log10_prefactor": 14.6}, {"step": "CO* → CO(g)", "times": "3/2", "rev-vdW-DF2": [2.24, 2.24, -7.5, -3.5, -0.7], "r²SCAN+rVV10": [2.48, 2.48, -10.0, -5.6, -2.5], "optB88-vdW": [2.2, 2.2, -7.1, -3.2, -0.4], "RPBE": [1.87, 1.87, -3.6, -0.3, 2.0], "log10_prefactor": 16.2}, {"step": "F* + H* → HF*", "times": "6", "rev-vdW-DF2": [0.46, 0.9, 4.2, 5.8, 7.0], "r²SCAN+rVV10": [0.71, 1.11, 1.9, 3.9, 5.4], "optB88-vdW": [0.47, 0.92, 4.0, 5.6, 6.8], "RPBE": [0.15, 0.82, 5.1, 6.5, 7.6], "bonds_at_the_saddle": "F–H 1.29 Å", "log10_prefactor": 13.7}, {"step": "HF* → HF(g)", "times": "6", "rev-vdW-DF2": [0.18, 0.18, 11.1, 11.3, 11.4], "r²SCAN+rVV10": [0.25, 0.25, 10.4, 10.7, 10.9], "optB88-vdW": [0.2, 0.2, 10.9, 11.1, 11.3], "RPBE": [0.04, 0.04, 12.6, 12.5, 12.5], "log10_prefactor": 12.9}]}]}, "competing_reactions": {"fastest_steps_of_each_reactant_and_ligand": {"IrF6*": [{"step": "IrF6* → IrF5* + F*", "values": "as above"}, {"step": "IrF6* → IrF6(g)", "rev-vdW-DF2": [2.39, 2.39, -8.7, -4.4, -1.4], "r²SCAN+rVV10": [2.87, 2.87, -13.8, -8.6, -5.0], "optB88-vdW": [2.58, 2.58, -10.7, -6.1, -2.8], "RPBE": [1.04, 1.04, 5.7, 7.5, 8.7], "log10_prefactor": 16.6}], "CH3OH*": [{"step": "CH3OH* + F* → CH3O* + HF*", "rev-vdW-DF2": [-0.01, 0.0, 13.0, 13.1, 13.1], "r²SCAN+rVV10": [0.11, 0.11, 13.0, 13.1, 13.1], "optB88-vdW": [0.02, 0.02, 13.0, 13.1, 13.1], "RPBE": [-0.11, 0.0, 13.0, 13.1, 13.1], "bonds_at_the_saddle": "O–H 2.36 Å, H–F 0.95 Å", "log10_prefactor": 13.1}, {"step": "CH3OH* → CH3OH(g)", "rev-vdW-DF2": [0.76, 0.76, 8.8, 10.0, 10.9], "r²SCAN+rVV10": [0.93, 0.93, 6.9, 8.5, 9.5], "optB88-vdW": [0.78, 0.78, 8.5, 9.8, 10.7], "RPBE": [0.13, 0.13, 13.0, 13.1, 13.1], "log10_prefactor": 16.7}, {"step": "CH3OH* → CH3O* + H*", "values": "as above"}]}, "the_precursor_alone": {"about": "One dose and purge of the precursor on the clean face at 400 °C, in rev-vdW-DF2's simulation.", "gases_given_off_less_taken_up_per_nm2": {"IrF4(g)": 8.5, "IrF6(g)": -7.2, "IrF5(g)": 0.0093}, "left_on_each_nm2": {"F*": 6.5, "IrF*": 2.6, "IrF2*": 0.22}, "one_of_its_routes": "IrF6(g) → IrF4(g) + 2 F*", "steps": [{"step": "IrF6(g) → IrF6*", "values": "as above"}, {"step": "IrF6* → IrF5* + F*", "values": "as above"}, {"step": "IrF5* → IrF4* + F*", "values": "as above"}, {"step": "IrF4* → IrF4(g)", "rev-vdW-DF2": [3.02, 3.02, -14.1, -8.7, -4.9], "r²SCAN+rVV10": [3.37, 3.37, -17.9, -11.8, -7.5], "optB88-vdW": [3.15, 3.15, -15.5, -9.8, -5.8], "RPBE": [1.59, 1.59, 1.0, 3.9, 5.8], "log10_prefactor": 17.9}]}, "by_thermodynamics": {"about": "Each reactant's most favourable overall reaction by itself or with the film, whatever its rate, among the calculated solids and this network's gases, by rev-vdW-DF2's free energy at 300 °C.", "IrF6": "none", "CH3OH": {"reaction": "CH3OH(g) → 1/4 CO2(g) + 3/4 CH4(g) + 1/2 H2O(g)", "electronic energy, and free energy at 200, 300 and 400 °C with each gas at 1 bar, in eV": {"rev-vdW-DF2": [-0.68, -0.99, -1.04, -1.09], "r²SCAN+rVV10": [-0.7, -1.01, -1.06, -1.11], "optB88-vdW": [-0.68, -0.99, -1.04, -1.1], "RPBE": [-0.78, -1.09, -1.15, -1.2]}, "agreement": "The functionals agree on the sign at 300 °C, where they differ by up to 0.11 eV, or 10% of its mean size."}}, "decomposition_in_the_gas": {"method": "Single points in Gaussian bases in our DFT code, on PBE0-D3(BJ) structures, for the single steps that a search with the learned potential OrbMol-v2 found likeliest. Saddles have transition-state theory's rates, and bonds that break without one a ceiling, from rejoining at every collision. The rates are for 10 Pa of the vapour in 100 Pa of N2, and are forward ones alone, so less is lost where the products rejoin. Surfaces, chains and routes of several steps aren't counted, and can be far faster. Against 5 measured rates of silanes' and aluminium alkyls' eliminations at high pressure, the rates were off by a mean factor of 18.1 in ωB97M-V, 19.8 in PBE0-D3(BJ) and 86.0 in r²SCAN-D4. As free-energy barriers, in ωB97M-V, 8 differences between them of over 0.2 eV (0.68 on average) were 29% off, and 100% had the right sign. So ωB97M-V missed our pass mark (tenfold, with differences under 50% off and 85% right in sign). No transition metal's rate was checked, nor the slowing at low pressure. These rates aren't in the simulation.", "IrF6": {"fastest_at_400_°C": "IrF6 → IrF5 + F", "log10 of a ceiling on the calculated channels' forward rate per second at 200, 300 and 400 °C": {"ωB97M-V": [-12.5, -7.4, -4.0], "PBE0-D3(BJ)": [-14.9, -9.2, -5.4], "r²SCAN-D4": [-21.1, -14.2, -9.4], "ωB97M(2)": [-13.8, -8.3, -4.7], "CCSD(T)": [-13.4, -8.0, -4.5]}}, "CH3OH": {"fastest_at_400_°C": "CH3OH → CH3 + OH", "log10 of a ceiling on the calculated channels' forward rate per second at 200, 300 and 400 °C": {"ωB97M-V": [-27.2, -20.1, -15.0], "PBE0-D3(BJ)": [-26.3, -19.3, -14.4], "r²SCAN-D4": [-24.5, -17.9, -13.2], "ωB97M(2)": [-27.5, -20.3, -15.2], "CCSD(T)": [-26.8, -19.7, -14.8]}}}}, "simulated_growth": {"about": "Simulated every 25 °C. Growth is the metal's atoms a nm² in the last cycle, and counts from 0.15. It's unlimited, as in chemical vapour deposition, if it's over 30 or if a dose of the precursor by itself still deposits over a quarter as much after 200 to 1,900 s of it, on the shared steps, which lack any traps or routes that this cycle's add. That deposit may then still be changing, by tenfold or more. What one reactant deposits otherwise is named at about that share, and etching is a net loss of the metal. Such rates assume an endless supply of gas. Self-limited growth needn't be saturated, since the cycle may clear the residues that stop a reactant by itself. A window is where growth is self-limited, the metal's share of the deposit is within 9 at.% of the film's, the precursor doesn't go on depositing with its residues, and no foreign solid is named. One is named only if it's favoured at the end of every dose (in unlimited growth, of the precursor's), among the elements and the incomplete set of compounds, nearly all binary, that were calculated. The face also has to hold over one atom a nm² of each of its foreign elements, even if only in whole ligands, so a solid may be favoured within a window too. Of several, the one that gains most for each of its atoms is named, though another may be more stable. Where the cycles swing, and no solid passes that test in all of them, one that passes it in over half of them is named. All four functionals put every checked deposition from a halide, a carbonyl or RuO4 too far uphill, by about half of its enthalpy's mean size, so a lack of growth, or etching, may be false even where they agree.", "doubt": "IrF4 leaves as fast as its vapour pressure in the model allows at 50 °C in optB88-vdW. That rate is an upper bound, and the pressure can be several powers of ten off, so any etching, onset or end of growth there is unsure. Up to 400 °C the film is etched as IrF4 in only some functionals (350 to 400 °C in optB88-vdW; 150 to 400 °C in RPBE), so that may be their error. Near or below the simulated amounts of C*, DFT's layers rebuild the face or react, so their saturation is unsure, and a real face may go on reacting.", "rev-vdW-DF2": {"outcomes": {"50 to 100 °C": "no growth of Ir, with solid C favoured", "125 to 175 °C": "no growth of Ir", "200 to 400 °C": "no growth of Ir, with solid C favoured", "425 to 650 °C": "etching, with solid C favoured"}, "°C": [100, 150, 200, 250, 300, 350, 400], "Ir in a cycle": [0, 0, 0, 0, 0, -0.0052, -0.1], "Ir from the precursor alone": [0, 0, 0, 0, 0, -2.0, -3.8], "at_400_°C_where_the_cycles_give_no_growth": {"left_on_each_nm2": {"C*": 6.7, "C2*": 0.057}}}, "r²SCAN+rVV10": {"outcomes": {"50 to 475 °C": "no growth of Ir, with solid C favoured", "500 to 650 °C": "etching, with solid C favoured"}, "°C": [100, 150, 200, 250, 300, 350, 400], "Ir in a cycle": [0, 0, 0, 0, 0, 0, 0], "Ir from the precursor alone": [0, 0, 0, 0, 0, 0, 0], "at_400_°C_where_the_cycles_give_no_growth": {"left_on_each_nm2": {"C*": 6.3, "C2*": 0.056}}}, "optB88-vdW": {"outcomes": {"50 to 75 °C": "no growth of Ir, with solid C favoured", "100 to 200 °C": "no growth of Ir", "225 to 325 °C": "no growth of Ir, with solid C favoured", "350 to 650 °C": "etching, with solid C favoured"}, "°C": [100, 150, 200, 250, 300, 350, 400], "Ir in a cycle": [0, 0, 0, 0, -0.0095, -0.18, -1.5], "Ir from the precursor alone": [0, 0, 0, 0, 0, -4.0, -5.4], "where_the_layer_swings_from_cycle_to_cycle_so_that_the_last_ones'_mean_is_given": "50 °C", "at_325_°C_where_the_cycles_give_no_growth": {"left_on_each_nm2": {"C*": 6.7, "CHC*": 0.066}}}, "RPBE": {"outcomes": {"50 to 125 °C": "no growth of Ir", "150 to 650 °C": "etching"}, "°C": [100, 150, 200, 250, 300, 350, 400], "Ir in a cycle": [-0.013, -2.8, -12, -21, -12, -11, -12], "Ir from the precursor alone": [0, -2.6, -12, -21, -12, -11, -12], "at_125_°C_where_the_cycles_give_no_growth": {"left_on_each_nm2": {"CO*": 2.8, "IrF*": 0.08}}}, "rev-vdW-DF2, if every adsorbate crowds every other": {"50 to 400 °C": "no growth of Ir, with solid C favoured", "425 to 650 °C": "etching, with solid C favoured"}, "rev-vdW-DF2, if a metal atom can join or leave the film with one halogen, as at a kink": {"50 to 100 °C": "self-limited growth, with solid C favoured", "125 °C": "etching", "150 to 650 °C": "etching, with solid C favoured"}}, "one_simulated_cycle": {"about": "Cycle 100 of rev-vdW-DF2's simulation at 400 °C, on each nm². Only the largest amounts are given.", "doses": [{"dose": "IrF6", "gases_given_off_less_taken_up": {"IrF4(g)": 2.9, "IrF6(g)": -2.8, "IrF5(g)": 0.056, "HF(g)": 0.041}, "left_after_its_purge": {"F*": 5.2, "C*": 3.1, "C2*": 1.9}}, {"dose": "CH3OH", "gases_given_off_less_taken_up": {"HF(g)": 5.2, "CH3OH(g)": -3.1, "H2(g)": 2.7, "CO(g)": 2.2, "HCHO(g)": 0.88}, "left_after_its_purge": {"C*": 6.7, "C2*": 0.057}}]}, "simulated_window_up_to_400_°C": {"rev-vdW-DF2": "none", "r²SCAN+rVV10": "none", "optB88-vdW": "none", "RPBE": "none", "agreement": "No functional has one.", "rev-vdW-DF2, if every adsorbate crowds every other": "none", "rev-vdW-DF2, if the steps whose tops weren't found have no barrier": "none", "rev-vdW-DF2, if a metal atom can join or leave the film with one halogen, as at a kink": "none"}}